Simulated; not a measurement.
{"formula": "BaZrO3", "space_group": "Pm-3m", "property": "the elastic constants, and the bulk, shear and Young's moduli, in a hybrid", "method": {"name": "small strains in a hybrid, starting from the crystal as relaxed in PBE0", "program": "dft", "run_in": "PBE0", "as_run": ["The DFT code strained the relaxed crystal in PBE0. Its stresses are corrected for a coarse k-mesh by runs of r²SCAN."], "in_general": "The crystal is strained slightly along each independent direction, in the hybrid that relaxed it and its own magnetic order. Each cell's atoms are relaxed on a coarse k-mesh, and r²SCAN's change of stress on a fine one corrects for that, except in a magnetic or correlated insulator, or where a strain nearly closes r²SCAN's gap. The moduli are Hill's means at 0 K. The DFT code relaxes the crystal and each strained cell's atoms, and gives the stresses. Our own scripts combine them and fit the constants."}, "notes": ["The DFT code strained the relaxed crystal in PBE0. Its stresses are corrected for a coarse k-mesh by runs of r²SCAN."], "values": {"bulk_modulus_in_GPa": 166, "shear_modulus_in_GPa": 102, "Young's_modulus_in_GPa": 254}, "structure": {"cell": {"a": 4.192}, "sites": [["Ba", "1a", 0, 0, 0], ["Zr", "1b", 0.5, 0.5, 0.5], ["O", "3c", 0, 0.5, 0.5]], "relaxed_in": "PBE0", "starting_structure": "a measured one from the Crystallography Open Database"}, "notes_on_the_results": {"notes": ["Elastic constants in GPa (atoms relaxed under strains of about 1%): C₁₁ = 322, C₁₂ = 87.7, C₄₄ = 93.2.", "A polycrystal, by Hill's mean: bulk modulus 166 GPa, shear modulus 102 GPa, Young's modulus 254 GPa, Poisson's ratio 0.24.", "Held at the hybrid's lattice and not its own, and with its atoms relaxed, r²SCAN gives a bulk modulus of 170 GPa and a shear modulus of 103 GPa."]}, "run_times": {"this_calculation": ["r²SCAN relaxation in a fixed cell for the elastic constants, 3 runs (5 atoms, 256 k-points, 1 step): 6 to 14 s each on 4 vCPUs (AMD EPYC), summing to 34 s.", "PBE0 relaxation in a fixed cell for the elastic constants, 2 runs (5 atoms, 54 k-points, 1 step): 5 to 6 s each on 16 vCPUs (AMD EPYC).", "r²SCAN single point for the elastic constants, 4 runs (5 atoms): from 5 s (54 k-points) to 10 s (256 k-points) on 4 vCPUs (AMD EPYC), summing to 30 s.", "Together these used 7.2 vCPU-minutes."]}}